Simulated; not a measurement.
{"formula": "Nd2MgRuO6", "space_group": "P2_1/c", "property": "lattice thermal conductivity", "of": {"temperature_K": 300}, "method": {"name": "the phonons' Boltzmann equation with three-phonon, four-phonon and isotope scattering but none by spins, and wave-like tunnelling between branches, on forces from r²SCAN", "program": "Our DFT code, phono3py 4.13 and FourPhonon 1.3, with our own scripts for the force constants", "known_error": "Our test against measurement left out runs that failed such a check."}, "notes": ["The crystal is taken as perfectly ordered, and any mixing of its elements on one kind of site, as in a solid solution, would usually lower the conductivity, and greatly if their masses differ widely.", "The forces are those of the ferromagnetic state that was calculated, at 0 K. Heat that the spins carry is left out, and so is their scattering of phonons. That scattering would lower the lattice's part, above all where the spins are disordered. In our test at 300 K, MnF₂, MnO and MnTe, and NiO and Fe₂O₃ with a U, came out at 0.7 to 1.4 times their measured conductivities, but Cr₂O₃ at 3.4 times.", "The 4f levels of Nd, which scatter phonons and hold heat in a real crystal, are left out.", "Wavevectors q are in the reciprocal axes of the conventional cell.", "Our tests of these vibrations against measurement had no crystal with a partly filled 4f shell in the core.", "The remaining notes are on the crystal's structure and ground state.", "Nd is calculated as trivalent, with its 4f electrons held in the core, so their moment and levels are left out. Its PAW file is pslibrary's, regenerated with an added f projector that was set by agreement with VASP.", "r²SCAN can choose the wrong magnetic order, or give one to a crystal that really has none."], "caution": "Some of these results are doubtful; see the notes after them.", "values": {"conductivity_W_per_m_K": null}, "structure": {"cell": {"a": 5.47, "b": 5.692, "c": 9.437, "beta": 124.7}, "sites": [["Nd", "4e", 0.267, 0.0626, 0.7509], ["Mg", "2a", 0, 0, 0], ["Ru", "2d", 0.5, 0, 0.5], ["O", "4e", 0.1612, 0.0222, 0.2547], ["O", "4e", 0.2488, 0.6984, 0.0451], ["O", "4e", 0.3524, 0.2057, 0.0512]], "relaxed_in": "r²SCAN", "starting_structure": "a calculated one from the Open Quantum Materials Database"}, "ground_state": {"method": "r²SCAN", "program": "our DFT code", "energy_above_hull_meV_per_atom": 0, "magnetic_order_without_4f_moments": "ferromagnetic", "kind_of_order_is_decided_in_this_method": false}, "notes_on_the_results": {"notes": ["The conductivity isn't settled, since the fitted force constants miss the cubic forces by 31.7%, where the limit is 25%. That is a failure of the fit, which in a magnet or a metal can come of the electrons changing their state as the atoms move.", "The solution itself came to 5.52 W/(m K), as a mean over directions. That and the figures below may be far off, and count as no values. The force constants were fitted to the forces in 70 randomly displaced supercells, with Born charges found by perturbation theory in our DFT code with PBEsol+U, on the crystal as relaxed in that, with a U of 3.5 eV on Ru.", "By direction, the solution came to 6.07 W/(m K) along a, 4.72 along b and 5.92 along c, and its principal values are 4.72, 5.75 and 6.08. The lowest lies along b.", "The heat capacity is 2.72 MJ/(m³ K). In displacements as large as classical thermal motion's, the cubic forces are 15% of the harmonic ones. The strongest bonds set that figure, which says little of a loosely held atom. Over all the modes, most of which carry little heat, the phonons' widths are on average 2.1% of their frequencies. Four-phonon collisions make 3% of the scattering of those that carry the heat.", "Half of the heat is carried by phonons below 52 cm⁻¹, and nine tenths below 169, in a spectrum that reaches 685. Half is carried by free paths of over 55 nm, in modes that hold 0.48% of the heat capacity. Half is carried by phonons that are faster than 2.9 km/s, and half by those that live longer than 16 ps. These medians follow whichever modes still carry the heat, so more scattering can raise them.", "By frequency, in steps of 50 cm⁻¹ from zero, the shares of the heat are 43, 42, 5, 3, 1, 1 and 1%, with 5% above 350. By branch, counted from the lowest at each wavevector, the first 6 carry 23, 28, 29, 3, 3 and 1%, and the other 54 together 13%.", "These are the 8 modes with the largest shares of the heat on this mesh of 315 wavevectors, each with its number of equivalent wavevectors, its frequency, speed and lifetime, and their joint share: branch 3 at q = (1/9, 0, 0), ×2, 51 cm⁻¹, 5.8 km/s, 38 ps, 4.9%; branch 3 at q = (1/9, 0, −1/5), ×2, 46 cm⁻¹, 5.7 km/s, 40 ps, 4.7%; branch 2 at q = (0, 1/7, 0), ×2, 30 cm⁻¹, 3.5 km/s, 64 ps, 3.3%; branch 3 at q = (1/9, 1/7, 0), ×4, 67 cm⁻¹, 5.3 km/s, 16 ps, 3.0%; branch 3 at q = (0, 1/7, 1/5), ×4, 69 cm⁻¹, 5.0 km/s, 17 ps, 2.9%; branch 3 at q = (1/9, 1/7, −1/5), ×4, 66 cm⁻¹, 5.1 km/s, 16 ps, 2.8%; branch 3 at q = (0, 0, 1/5), ×2, 49 cm⁻¹, 5.4 km/s, 24 ps, 2.6%; branch 2 at q = (0, 0, 1/5), ×2, 28 cm⁻¹, 3.3 km/s, 60 ps, 2.5%. The modes nearest Γ also stand for the longer waves that the mesh misses, so their shares, and those of the lowest frequencies, depend on the mesh.", "It would be 3% higher without four-phonon scattering, 1% higher with one isotope of each element, and the same by relaxation times, which treat every collision as resisting the flow. Tunnelling between modes gives 8% of it, or 0.42 W/(m K), which is left out of the shares of the heat above. Our own correction for the longest sound waves, which phono3py's mesh samples poorly, gives 18% of the conductivity. In grains of 100 nm, whose walls scatter every phonon, it is 3.51 W/(m K), or 64% as much. That includes 0.42 W/(m K) of tunnelling, which was calculated again with the walls' scattering added to the modes' widths. Of the heat in those grains, tunnelling aside, half is carried below 67 cm⁻¹ and nine tenths below 264, and the lowest three branches carry 68%. With tunnelling, the conductivity within such a grain is 3.70 W/(m K) along a, 3.12 along b and 3.71 along c. Tunnelling isn't calculated again for the mean values without four-phonon scattering and with one isotope of each element, but is held at 0.42 W/(m K).", "By the fitted force constants, the lowest optical mode at Γ is 92 cm⁻¹, with 86% of its kinetic energy on Nd; and the lowest mode of the waves that double the cell, at q = (0, 0, 1/2), is 62 cm⁻¹, with 69% of its kinetic energy on Nd, 14% on O and 13% on Ru. A mode can be low because its atoms are heavy, so these shares needn't show which atom is held most loosely.", "A separate calculation of its harmonic spectrum, by frozen waves, found no imaginary mode at its own wavevectors.", "The remaining notes are on the crystal's structure and ground state.", "The magnetic order is undecided, since the lowest states are too close to rank with confidence.", "Without a U, the gap in r²SCAN of a compound with moments on an open d shell can be several times too narrow.", "The ground state leaves out spin–orbit coupling, which is strong on Ru, and can change or remove the moments, and with them the order and any gap."]}, "run_times": {"this_property": ["Drawing of randomly displaced supercells: 3 s on 4 vCPUs (AMD EPYC).", "Our DFT code, r²SCAN single point, 74 runs (spin-polarised): from 66 s (80 atoms, 18 k-points) to 7.2 min (100 atoms, 48 k-points) on 16 vCPUs (AMD EPYC), summing to 3.4 h.", "Our DFT code, PBEsol+U single point, 4 runs (20 atoms, spin-polarised): from 10 s (24 k-points, light settings) to 27 s (36 k-points) on 4 vCPUs (AMD EPYC), summing to 75 s.", "Our DFT code, PBEsol+U single point (20 atoms, 168 k-points, spin-polarised): 28 s on 16 vCPUs (AMD EPYC).", "Our DFT code, PBEsol+U search for the lowest filling of the orbitals, 2 runs (20 atoms, 12 k-points, spin-polarised, light settings): 10 s to 2.4 min each on 4 vCPUs (AMD EPYC).", "Our DFT code, PBEsol+U relaxation (20 atoms, 36 k-points, spin-polarised, 10 steps): 83 s on 16 vCPUs (AMD EPYC).", "Our DFT code, PBEsol+U single point with band energies, 4 runs (20 atoms, 168 k-points, spin-polarised): from 21 s (bands at 22 k-points) to 32 s (bands at 100 k-points) on 16 vCPUs (AMD EPYC), summing to 1.8 min.", "Our DFT code, PBEsol+U DFPT permittivity and Born charges with their ground state (20 atoms, 96 k-points, 384-point k-mesh for the field's response in a reduced basis, spin-polarised): 5.9 min on 16 vCPUs (AMD EPYC).", "phono3py and FourPhonon, phonon Boltzmann transport with three-phonon scattering and randomly sampled four-phonon processes, after a fit of force constants to given forces (20 atoms, 315 three-phonon q-points): 4.4 min on 16 vCPUs (Intel Xeon).", "Together these used 58 vCPU-hours."]}}